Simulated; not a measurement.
{"formula": "Tb2Ni2Sn", "space_group": "Immm", "property": "electric field gradients and quadrupole couplings", "method": {"name": "r²SCAN", "program": "our DFT code", "known_error": "In our tests on 74 crystals, 83 quadrupole couplings of various elements lay typically 10% from the measured ones, and within 25% four times in five, though small ones can be far off."}, "notes": ["The gradients are for atoms at rest. Vzz is the tensor's principal value of largest size. A coupling is the size of eQVzz/h, for the isotope's tabulated quadrupole moment Q (Stone, IAEA, INDC(NDS)-0833, 2021).", "Spin–orbit coupling is left out, which can move the gradients at and beside Sn. In our tests it moved some heavy elements' by next to nothing, and Bi's in Bi₂Se₃ by over half.", "The gradient at Ni is less sure than the known error says. In our repeats of gradients over 0.3 × 10²¹ V/m² that passed our other checks, our DFT code's and VASP's sizes differed by over a quarter at 17 of 48 sites of Ni and 12 of 44 of Ir, against 4% of all others.", "In our tests on five metals of lanthanides with 4f in the core, each relaxed in both codes, our DFT code's and VASP's gradients at atoms other than the lanthanide and Pt differed by up to a quarter, and small ones and their asymmetries by more.", "Any hyperfine field from the 4f moments of Tb is left out.", "The remaining notes are on the crystal's structure and ground state.", "Tb is calculated as trivalent, with its 4f electrons held in the core, so their moment and levels are left out. Its PAW file is pslibrary's, regenerated with an added f projector that was set by agreement with VASP.", "The ground state's values with spin–orbit coupling are our DFT code's without it, plus the changes that VASP finds in r²SCAN, since our DFT code can't add it with our PAW files that hold 4f electrons in the core."], "caution": "Some of these results are doubtful; see the notes after them.", "values": {"sites": {"Tb": {"Vzz_1e21_V_per_m2": null}, "Ni": {"Vzz_1e21_V_per_m2": 5.94, "asymmetry": 0.59, "Vzz_axis": "along c", "isotope": "61Ni", "quadrupole_coupling_size_MHz": 23.3, "highest_NQR_line_MHz": 12.3}, "Sn": {"Vzz_1e21_V_per_m2": 1.27, "asymmetry": 0.38}}}, "structure": {"cell": {"a": 4.27, "b": 5.601, "c": 8.283}, "sites": [["Tb", "4i", 0, 0, 0.2975], ["Ni", "4g", 0, 0.2882, 0], ["Sn", "2b", 0, 0.5, 0.5]], "relaxed_in": "r²SCAN", "starting_structure": "a calculated one from the Materials Project"}, "ground_state": {"method": "r²SCAN", "program": "our DFT code", "energy_above_hull_meV_per_atom": 12, "magnetic_order_without_4f_moments": "none"}, "notes_on_the_results": {"notes": ["In 10²¹ V/m², Vzz comes out as +8.07 (asymmetry 0.06) at Tb. That isn't given as a value, since the 4f electrons are frozen as a round shell, which leaves out their own gradient.", "By Löwdin's projections, Ni's d orbitals hold 8.91 electrons, and dxy + dx²−y² − (dxz + dyz)/2 − dz² is −0.02, with z along the axis of Vzz. These counts move charge from anions to cations, so they compare only between sites with like neighbours, and to about 0.03 electron. A positive imbalance makes Vzz more positive, but uneven p orbitals, which aren't counted, often outweigh it.", "At Sn, a coarser mesh of k-points may change the gradient by up to a quarter, or by 0.04 × 10²¹ V/m² where it is small."]}, "run_times": {"this_property": ["Our DFT code, r²SCAN single point with electric field gradients (5 atoms, 4,000 k-points): 27 s on 16 vCPUs (AMD EPYC).", "Our DFT code, r²SCAN single point with electric field gradients (5 atoms, 1,944 k-points): 33 s on 4 vCPUs (AMD EPYC).", "Our DFT code, r²SCAN single point (5 atoms, 864 k-points): 35 s on 4 vCPUs (AMD EPYC).", "Together these used 12 vCPU-minutes."]}}